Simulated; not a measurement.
{"formula": "UTaB4", "space_group": "P6/mmm", "property": "plasma frequency and Fermi velocity", "method": {"name": "r²SCAN", "program": "The DFT code and BoltzTraP2 26.3.1", "known_error": "In our tests on 28 metals, its plasma frequencies missed the measured ones by 13% in the median and were mostly too high, most of all in the magnets Fe and FeSn, at 1.7 and 2.6 times the measured."}, "notes": ["BoltzTraP2 interpolated the bands from 845 irreducible k-points. The sums over the Fermi surface are at 300 K, without spin–orbit coupling. The plasma frequency is Drude's, unscreened. All electrons are taken to have one mean free path λ, which isn't calculated. Correlations that make electrons heavier are left out.", "In reality an actinide's 5f bands are much changed by spin–orbit coupling and by correlation, which are left out, so these figures are only a rough guide wherever those bands reach the Fermi level.", "These are the figures of the magnetic order that is given, and can change much with that order.", "The remaining notes are on the crystal's structure and ground state.", "A partly filled 5f shell has several states in r²SCAN, and a calculation can end in one that is up to 0.1 eV per atom above the lowest, with another gap and another ranking of the magnetic orders. In our tests, r²SCAN's volumes for metals with moments on uranium ran from 4% too small to 7% too large.", "DFT can miss strong correlation in the 5f bands of uranium, so the real states at the Fermi level may be quite different.", "r²SCAN can give a metal moments that are too large, or that the real one lacks, and can choose the wrong order."], "caution": "The crystal's structure or ground state is in some doubt; see the notes after the results.", "structure": {"cell": {"a": 3.082, "c": 7.37}, "sites": [["U", "1a", 0, 0, 0], ["Ta", "1b", 0, 0, 0.5], ["B", "4h", "1/3", "2/3", 0.2738]], "relaxed_in": "r²SCAN", "starting_structure": "a calculated one, made by putting other elements into a structure from the Materials Project or the Crystallography Open Database and relaxing it with the learned potential PET-OMat"}, "values": {"plasma_frequency_eV": 3.57, "rms_fermi_velocity_1e5_m_per_s": 3.78, "resistivity_times_mean_free_path_1e-16_ohm_m2": 17.0, "lowest_plasma_frequency_eV": 2.5, "highest_plasma_frequency_eV": 4.0, "resistivity_times_mean_free_path_along_best_axis_1e-16_ohm_m2": 13.5, "resistivity_times_mean_free_path_along_worst_axis_1e-16_ohm_m2": 35.6}, "ground_state": {"method": "r²SCAN", "program": "dft", "energy_above_hull_meV_per_atom": 0, "magnetic_order": "antiferromagnetic", "kind_of_order_is_decided_in_this_method": false}, "notes_on_the_results": {"notes": ["The plasma frequency is 4.00 eV in the ab plane and 2.50 along c, with a root mean square of 3.57. On their own k-mesh, these sums have 0.34 states per eV and atom at the Fermi level.", "The resistivity times λ is 13.5 × 10⁻¹⁶ Ω m² in the ab plane and 35.6 along c, with a harmonic mean of 17.0.", "The remaining notes are on the crystal's structure and ground state.", "The ground state's moments on uranium are the spins alone, without the orbital moments that spin–orbit coupling brings. The real moments on uranium, and their order, may be quite different, and in many such metals they vanish.", "The magnetic order is undecided, since the lowest states are too close to rank with confidence."]}, "run_times": {"this_property": ["r²SCAN single point with band energies, 7 runs (12 atoms, 1,024 k-points, spin-polarised): from 17 s (bands at 81 k-points) to 42 s (bands at 845 k-points) on 16 vCPUs (Intel Xeon), summing to 3.2 min.", "BoltzTraP2, band interpolation and Boltzmann transport, 4 runs (12 atoms, 16 bands): from 6 s (81 irreducible k-points) to 15 s (845 irreducible k-points) on 4 vCPUs (AMD EPYC), summing to 39 s.", "Together these used 54 vCPU-minutes."]}}